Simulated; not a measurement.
{"material": "Hf0.5Zr0.5O2 with Lu on 6.25% of the cation sites and compensating vacancies on 1.56% of the O sites, as a (111) film at +2% biaxial strain", "wanted": "its permittivity, stiffness and piezoelectric constants", "series": ["Hf0.5Zr0.5O2 with 2 X on cation sites and 1 anion vacancy, in a cell of 32 formula units, as a (111) film at +2% strain: the element X changes", "Hf0.5Zr0.5O2 with 2 Lu on cation sites and 1 anion vacancy, in a cell of 32 formula units, as a (111) film: the strain changes", "Fluorite oxides with 2 Lu on cation sites and 1 anion vacancy, in a cell of 32 formula units, as a (111) film at +2% strain: the host changes"], "method": "Plane-wave PAW DFT in our DFT code, at 0 K, in a neutral periodic cell of 32 formula units, Hf15Zr15Lu2O63, with a smooth cutoff centred at 570 eV (510 in HSE06). Structures were searched with the learned potential PET-MAD, and relaxed on the forces of r²SCAN+rVV10. The cations are in one fixed quasi-random arrangement. Vacancies and guest anions are on the lowest sites that a search of each stress-free phase found. The search for the tetragonal phase leans against forms in which Hf and Zr lose their eighth bond, so such a form can lie lower. The film is a bulk cell with no surfaces, whose plane is held at this strain from the same composition's stress-free polar phase (positive is tensile). It can stretch and shear out of that plane. The other phases are clamped to that plane, each in the lowest of the orientations that fit it best. One that wasn't found may last in an orientation that fits less well. Values in r²SCAN, PBEsol and LDA are each relaxed again in that functional, on its own lattice. Gaps are between the last filled and the first empty level on four k-points that include Γ, after a search for lower electronic states, and HSE06's are on the r²SCAN+rVV10 structures. Optical permittivities and Born charges are by perturbation theory, on k-points that our DFT code refines. The ions' harmonic response, the stiffness and the Berry phases are by finite differences on the k-point (¼, ¼, ¼).", "definitions": "Permittivities are relative and at fixed strain, stiffnesses are at fixed field, and piezoelectric constants are the proper ones. All are those of one domain, with no part from moving walls, hopping defects or a change of phase. Axes 1, 2 and 3 are x, y and z, which lie along or near each cell's a, b and c. In the polar phase a is the long axis, and c points along the polarisation as counted from the fluorite structure. The tetragonal phase has a cell like the fluorite's, and its fourfold axis is that of its largest shift, which is usually a. d33f is along the normal of the film, with the plane across it clamped. A mean is a third of the trace. Stiffnesses are the slopes of the stress in the strained state, and C13 is that of σ3. The effective polar frequency is that at which one vibration with all the Born charges' strength would give the ions' part of the permittivity. The shifts are means along axis 3, for a field or a strain along it, and linearity is tested only there. Coordinations are Hoppe's effective ones.", "known_errors": ["Mean errors of r²SCAN+rVV10 against measurements at room temperature, with marks that were set beforehand: monoclinic and polar fluorites' static permittivity, 17% on 4 values (mark 25%); bulk yttria-stabilised zirconia's static permittivity, 21% on 4 values (mark 20%) and 44% on 1 change with doping, which misses; doped tetragonal and cubic films' static permittivity, 41% on 6 values (mark 25%), which misses; yttria-stabilised zirconia's optical permittivity, 9% on 1 value (mark 10%).", "For HfO2 and its alloys alone, the sizes were off by these amounts: static permittivity −31 to +145% (8 values).", "For ZrO2 and its alloys alone, the sizes were off by these amounts: static permittivity −11 to +27% (6 values); optical permittivity +9% (1 value).", "Laboratories differ by up to about half on these permittivities. Stiffnesses, piezoelectric constants, strained films and uncompensated vacancies weren't checked against measurements.", "Against denser k-meshes, in one or two doped cells, the semilocal permittivities, stiffnesses and e33 moved by 0.2% at most, and the shears' e by under 2%, but the one k-point splits tetragonal HfO2's two equal principal values by up to 6%.", "In 16 polar cells VASP, along our DFT code's patterns of shifts, differed on average by 2.9% in the ions' part of ε33, 3.7% in e33 and 0.6% in C33.", "In 3 doped hafnias, the standard deviation between two or three quasi-random arrangements was 0 to 2% in the monoclinic phase's mean static permittivity, 1 to 5% in the polar one's, 18 to 39% in the tetragonal one's and 7 to 43% in e33.", "In 5 doped zirconias, the standard deviation between two or three quasi-random arrangements was 0 to 1% in the monoclinic phase's mean static permittivity, 1 to 10% in the polar one's, 2 to 7% in the tetragonal one's and 3 to 32% in e33."], "doubts": ["Some of these results are doubtful; see the notes after them."], "phases": {"polar orthorhombic (Pca2₁)": {"mean_static_permittivity": {"r²SCAN+rVV10": 25.7, "r²SCAN": 26.8, "PBEsol": 27.3, "LDA": 25.5}, "static_permittivity_normal_to_the_film": {"r²SCAN+rVV10": 24.1, "r²SCAN": 25.0, "PBEsol": 25.6, "LDA": 24.4}, "static_permittivity_11_22_33": {"r²SCAN+rVV10": [21.0, 26.9, 29.1], "r²SCAN": [21.5, 28.3, 30.7], "PBEsol": [22.4, 29.0, 30.4], "LDA": [21.2, 26.9, 28.2]}, "mean_optical_permittivity": {"r²SCAN+rVV10": 4.81, "r²SCAN": 4.79, "PBEsol": 5.24, "LDA": 5.24}, "e33_C_per_m2": {"r²SCAN+rVV10": -1.22, "r²SCAN": -1.23, "PBEsol": -1.15, "LDA": -1.17}, "e31_C_per_m2": {"r²SCAN+rVV10": -2.06, "r²SCAN": -2.63, "PBEsol": -2.03, "LDA": -1.33}, "e32_C_per_m2": {"r²SCAN+rVV10": -1.75, "r²SCAN": -1.88, "PBEsol": -1.69, "LDA": -1.5}, "e15_C_per_m2": {"r²SCAN+rVV10": -0.3, "r²SCAN": -0.41, "PBEsol": -0.31, "LDA": -0.15}, "e24_C_per_m2": {"r²SCAN+rVV10": 0.71, "r²SCAN": 0.69, "PBEsol": 0.76, "LDA": 0.82}, "d33f_pm_per_V": {"r²SCAN+rVV10": 0.26, "r²SCAN": 0.21, "PBEsol": 0.58, "LDA": 1.02}, "C11_C22_C33_GPa": {"r²SCAN+rVV10": [311, 373, 374], "r²SCAN": [275, 367, 371], "PBEsol": [299, 358, 360], "LDA": [345, 381, 378]}, "C23_C13_C12_GPa": {"r²SCAN+rVV10": [115, 86, 114], "r²SCAN": [112, 72, 97], "PBEsol": [113, 86, 111], "LDA": [124, 107, 134]}, "C44_C55_C66_GPa": {"r²SCAN+rVV10": [79, 61, 101], "r²SCAN": [76, 52, 95], "PBEsol": [73, 57, 95], "LDA": [77, 67, 105]}, "gap_eV": {"r²SCAN+rVV10": 3.84, "r²SCAN": 3.92, "PBEsol": 3.45, "LDA": 3.42, "HSE06": 4.97}, "lattice_constants_A": {"r²SCAN+rVV10": [5.297, 5.092, 5.121], "r²SCAN": [5.314, 5.104, 5.135], "PBEsol": [5.288, 5.086, 5.114], "LDA": [5.239, 5.048, 5.072]}, "what_explains_them_in_r²SCAN+rVV10": {"angles_deg": [91.4, 91.4, 91.4], "volume_per_cation_site_A3": 34.5, "density_g_per_cm3": 8.127, "by_element": {"Lu": {"coordination": 6.3, "bond_A": 2.23, "bader_charge_e": 2.21, "mean_born_charge_e": 3.85, "shift_against_O_pm_per_MV_per_cm": 1.25, "shift_against_O_pm_per_percent_of_strain": -1.35}, "Hf": {"coordination": 6.6, "bond_A": 2.141, "bader_charge_e": 2.73, "mean_born_charge_e": 5.22, "shift_against_O_pm_per_MV_per_cm": 0.97, "shift_against_O_pm_per_percent_of_strain": -0.92}, "Zr": {"coordination": 6.5, "bond_A": 2.149, "bader_charge_e": 2.69, "mean_born_charge_e": 5.29, "shift_against_O_pm_per_MV_per_cm": 1.09, "shift_against_O_pm_per_percent_of_strain": -0.94}, "O": {"coordination": 3.4, "bond_A": 2.149, "bader_charge_e": -1.36, "mean_born_charge_e": -2.62}}, "mean_stress_in_the_plane_GPa": 6.4, "anions'_mean_polar_shift_A": 0.25, "vacancies'_and_guest_anions'_sites": [{"what": "anion vacancy", "bonded_sites": ["Hf", "Lu", "Zr"], "nearest_dopant_A": 2.1}], "effective_polar_frequency_per_cm": 279, "ions'_part_of_the_permittivity_33": {"linear": 24.3, "between fields of ±1 MV/cm": 24.4}, "with_the_ions_clamped": {"e33_C_per_m2": 0.58, "C33_GPa": 415}, "ions'_part_of_e33_C_per_m2": {"linear": -1.79, "between strains of ±0.5%": -1.79}}}, "tetragonal (P4₂/nmc)": {"orientation": "It has its fourfold axis at about 55° to the film's normal.", "mean_static_permittivity": {"r²SCAN+rVV10": 37.6, "r²SCAN": 42.3, "PBEsol": 41.8, "LDA": 35.1}, "static_permittivity_normal_to_the_film": {"r²SCAN+rVV10": 25.1, "r²SCAN": 26.3, "PBEsol": 26.6, "LDA": 24.8}, "static_permittivity's_principal_values": {"r²SCAN+rVV10": [20.4, 29.7, 62.8], "r²SCAN": [20.7, 31.9, 74.1], "PBEsol": [21.8, 31.3, 72.2], "LDA": [21.2, 28.9, 55.2]}, "mean_optical_permittivity": {"r²SCAN+rVV10": 4.83, "r²SCAN": 4.8, "PBEsol": 5.25, "LDA": 5.26}, "gap_eV": {"r²SCAN+rVV10": 4.45, "r²SCAN": 4.47, "PBEsol": 3.95, "LDA": 3.94, "HSE06": 5.6}, "lattice_constants_A": {"r²SCAN+rVV10": [5.121, 5.116, 5.206], "r²SCAN": [5.132, 5.129, 5.225], "PBEsol": [5.113, 5.11, 5.195], "LDA": [5.074, 5.07, 5.143]}, "share_of_Hf_and_Zr_with_eight_bonds_of_those_that_vacancies_allow": {"r²SCAN+rVV10": 0.42, "r²SCAN": 0.34, "PBEsol": 0.34, "LDA": 0.42}, "what_explains_them_in_r²SCAN+rVV10": {"angles_deg": [90.2, 92.5, 93.1], "volume_per_cation_site_A3": 34.01, "density_g_per_cm3": 8.245, "by_element": {"Lu": {"coordination": 6.9, "bond_A": 2.277, "bader_charge_e": 2.23, "mean_born_charge_e": 3.9, "shift_against_O_pm_per_MV_per_cm": 0.82}, "Hf": {"coordination": 6.4, "bond_A": 2.126, "bader_charge_e": 2.73, "mean_born_charge_e": 5.19, "shift_against_O_pm_per_MV_per_cm": 0.6}, "Zr": {"coordination": 6.7, "bond_A": 2.158, "bader_charge_e": 2.69, "mean_born_charge_e": 5.34, "shift_against_O_pm_per_MV_per_cm": 0.65}, "O": {"coordination": 3.3, "bond_A": 2.148, "bader_charge_e": -1.36, "mean_born_charge_e": -2.63}}, "mean_stress_in_the_plane_GPa": 3.4, "anions'_mean_tetragonal_shift_along_a_b_c_A": [0.01, 0.03, 0.27], "vacancies'_and_guest_anions'_sites": [{"what": "anion vacancy", "bonded_sites": ["Hf", "Hf", "Zr", "Zr"], "nearest_dopant_A": 4.1}], "effective_polar_frequency_per_cm": 223, "ions'_part_of_the_permittivity_33": {"linear": 16.0, "between fields of ±1 MV/cm": 16.0}}}, "monoclinic (P2₁/c)": {"orientation": "It has its long axis (when stress-free) at about 55° to the film's normal, its twofold axis at about 55° to the film's normal and the normal within its obtuse angle.", "mean_static_permittivity": {"r²SCAN+rVV10": 19.3, "r²SCAN": 19.7, "PBEsol": 20.2, "LDA": 19.2}, "static_permittivity_normal_to_the_film": {"r²SCAN+rVV10": 19.8, "r²SCAN": 20.1, "PBEsol": 20.6, "LDA": 19.5}, "static_permittivity's_principal_values": {"r²SCAN+rVV10": [16.6, 20.2, 21.2], "r²SCAN": [16.6, 20.7, 21.7], "PBEsol": [17.0, 21.4, 22.3], "LDA": [16.4, 20.2, 21.0]}, "mean_optical_permittivity": {"r²SCAN+rVV10": 4.8, "r²SCAN": 4.77, "PBEsol": 5.21, "LDA": 5.23}, "gap_eV": {"r²SCAN+rVV10": 3.87, "r²SCAN": 3.99, "PBEsol": 3.49, "LDA": 3.41, "HSE06": 5.05}, "lattice_constants_A": {"r²SCAN+rVV10": [5.129, 5.32, 4.977], "r²SCAN": [5.151, 5.33, 4.99], "PBEsol": [5.124, 5.317, 4.966], "LDA": [5.074, 5.28, 4.925]}, "what_explains_them_in_r²SCAN+rVV10": {"angles_deg": [90.4, 95.1, 90.7], "volume_per_cation_site_A3": 33.81, "density_g_per_cm3": 8.293, "by_element": {"Lu": {"coordination": 6.2, "bond_A": 2.2, "bader_charge_e": 2.19, "mean_born_charge_e": 3.8, "shift_against_O_pm_per_MV_per_cm": 0.41}, "Hf": {"coordination": 6.7, "bond_A": 2.124, "bader_charge_e": 2.72, "mean_born_charge_e": 5.17, "shift_against_O_pm_per_MV_per_cm": 0.55}, "Zr": {"coordination": 6.6, "bond_A": 2.136, "bader_charge_e": 2.68, "mean_born_charge_e": 5.25, "shift_against_O_pm_per_MV_per_cm": 0.59}, "O": {"coordination": 3.4, "bond_A": 2.131, "bader_charge_e": -1.35, "mean_born_charge_e": -2.6}}, "mean_stress_in_the_plane_GPa": -2.3, "vacancies'_and_guest_anions'_sites": [{"what": "anion vacancy", "bonded_sites": ["Hf", "Lu", "Zr"], "nearest_dopant_A": 2.0}], "effective_polar_frequency_per_cm": 338, "ions'_part_of_the_permittivity_33": {"linear": 15.5, "between fields of ±1 MV/cm": 15.5}}}}, "changes": {"from": "Hf0.5Zr0.5O2 with Lu on 6.25% of the cation sites and compensating vacancies on 1.56% of the O sites, as a (111) film at 0% biaxial strain", "the polar phase's static permittivity normal to the film": {"r²SCAN+rVV10": 1.8, "r²SCAN": 2.1, "PBEsol": 2.0, "LDA": 2.1, "methods_agree_on_the_sign": "yes"}, "the polar phase's e33, in C/m²": {"r²SCAN+rVV10": 0.05, "r²SCAN": -0.12, "PBEsol": 0.04, "LDA": 0.19, "methods_agree_on_the_sign": "no"}, "the polar phase's d33 with its plane clamped, in pm/V": {"r²SCAN+rVV10": 1.99, "r²SCAN": 2.04, "PBEsol": 2.19, "LDA": 2.35, "methods_agree_on_the_sign": "yes"}, "the tetragonal phase's static permittivity normal to the film, with its fourfold axis at about 55° to the film's normal": {"r²SCAN+rVV10": -20.6, "r²SCAN": -18.4, "PBEsol": -18.0, "LDA": -13.0, "methods_agree_on_the_sign": "yes"}}, "r²SCAN+rVV10_structure_of_the_polar_phase": {"cell_A": [[10.592, -0.12, -0.133], [-0.129, 10.183, -0.133], [-0.129, -0.12, 10.241]], "fractional_positions": {"Lu": "0.9858 0.9922 0.9979; 0.7714 0.4813 0.7410", "Hf": "0.9843 0.9893 0.5024; 0.0180 0.7584 0.2486; 0.9844 0.4901 0.4969; 0.0162 0.2579 0.7502; 0.7360 0.7574 0.5011; 0.7344 0.2554 0.4982; 0.4942 0.7607 0.7371; 0.5132 0.7575 0.2480; 0.4867 0.4895 0.0031; 0.4876 0.4881 0.5046; 0.5160 0.2576 0.7494; 0.2667 0.9944 0.2484; 0.2346 0.7577 0.0010; 0.2327 0.7595 0.4989; 0.2338 0.2606 0.0039", "Zr": "0.0150 0.7544 0.7480; 0.9846 0.4905 0.0004; 0.0154 0.2570 0.2464; 0.7661 0.9924 0.7466; 0.7684 0.9963 0.2568; 0.7404 0.7673 0.0172; 0.7656 0.4949 0.2520; 0.7370 0.2574 0.0023; 0.4840 0.9897 0.9970; 0.4835 0.9929 0.4978; 0.5138 0.2582 0.2475; 0.2598 0.9965 0.7511; 0.2689 0.4919 0.7530; 0.2679 0.4955 0.2527; 0.2338 0.2572 0.5006", "O": "0.8515 0.8526 0.8729; 0.8847 0.8561 0.6254; 0.8636 0.8575 0.3787; 0.8828 0.8558 0.1333; 0.9268 0.5994 0.8298; 0.8266 0.5948 0.5627; 0.9364 0.5929 0.3202; 0.8154 0.5929 0.0688; 0.8710 0.3473 0.8755; 0.8880 0.3536 0.6215; 0.8601 0.3591 0.3748; 0.8863 0.3639 0.1268; 0.9312 0.0909 0.8105; 0.8148 0.0873 0.5660; 0.9355 0.0941 0.3291; 0.8171 0.0993 0.0835; 0.6076 0.8567 0.8756; 0.6288 0.8884 0.6251; 0.6117 0.8896 0.3766; 0.6350 0.8985 0.1276; 0.5867 0.6447 0.6000; 0.6821 0.6601 0.3249; 0.5743 0.6564 0.0774; 0.6143 0.3944 0.8751; 0.6312 0.3819 0.6186; 0.6129 0.3944 0.3746; 0.6351 0.3928 0.1246; 0.6778 0.1507 0.8271; 0.5701 0.1536 0.5768; 0.6795 0.1583 0.3242; 0.5667 0.1584 0.0720; 0.3567 0.8584 0.8705; 0.3790 0.8630 0.6196; 0.3600 0.8584 0.3704; 0.3883 0.8588 0.1219; 0.4459 0.5955 0.8315; 0.3316 0.6043 0.5840; 0.4362 0.5983 0.3345; 0.3240 0.5964 0.0773; 0.3655 0.3578 0.8763; 0.3875 0.3602 0.6272; 0.3636 0.3618 0.3779; 0.3853 0.3600 0.1265; 0.4335 0.0902 0.8216; 0.3176 0.0956 0.5737; 0.4331 0.0943 0.3244; 0.3194 0.0927 0.0725; 0.1149 0.8857 0.8714; 0.1333 0.8935 0.6216; 0.1130 0.8935 0.3762; 0.1405 0.8887 0.1278; 0.1841 0.6527 0.8258; 0.0757 0.6550 0.5732; 0.1828 0.6582 0.3248; 0.0701 0.6595 0.0740; 0.1168 0.3934 0.8767; 0.1370 0.3949 0.6257; 0.1130 0.3925 0.3754; 0.1380 0.3992 0.1256; 0.1805 0.1591 0.8268; 0.0693 0.1575 0.5751; 0.1840 0.1577 0.3220; 0.0738 0.1677 0.0756"}}, "notes_on_the_results": {"doubts": ["In every method the tetragonal cell has distorted with the cell's own period, and only 34 to 42% of the Hf and Zr that could have eight bonds keep them. That can halve its permittivity."]}, "run_times": ["one phase's search with PET-MAD, and its r²SCAN+rVV10 relaxations in our DFT code, 6 runs (95 atoms): 791 to 2,570 s each on 4 vCPUs (AMD EPYC).", "one phase's r²SCAN+rVV10 relaxations in our DFT code as a clamped film, with starts and steps from PET-MAD, 3 runs (95 atoms): 249 to 808 s each on 8 vCPUs (Intel Xeon).", "r²SCAN+rVV10 relaxations and responses to fields and strains, for 3 phases, in our DFT code (95 atoms): 5,648 s on 16 vCPUs (Intel Xeon 6975P-C).", "the phases relaxed again in r²SCAN, in our DFT code, with steps from PET-MAD (95 atoms): 402 s on 8 vCPUs (Intel Xeon).", "r²SCAN relaxations and responses to fields and strains, for 3 phases, in our DFT code (95 atoms): 2,624 s on 16 vCPUs (Intel Xeon).", "the phases relaxed again in PBEsol, in our DFT code, with steps from PET-MAD (95 atoms): 197 s on 8 vCPUs (Intel Xeon).", "PBEsol relaxations and responses to fields and strains, for 3 phases, in our DFT code (95 atoms): 1,381 s on 16 vCPUs (Intel Xeon).", "the phases relaxed again in LDA, in our DFT code, with steps from PET-MAD (95 atoms): 136 s on 8 vCPUs (AMD EPYC).", "LDA relaxations and responses to fields and strains, for 3 phases, in our DFT code (95 atoms): 3,570 s on 16 vCPUs (Intel Xeon).", "HSE06 single points in our DFT code, with a search for lower electronic states (95 atoms): 1,494 s on 16 vCPUs (AMD EPYC)."]}